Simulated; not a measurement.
{"material": "amorphous Ti₀.₇Si₀.₃O₁.₂₂N₀.₅₂ on GaN", "family": "amorphous insulators on GaN and silicon carbide", "design": {"channel": "GaN", "host": "Ti", "guest": "Si", "share": 0.3, "nitrogen": 0.3}, "what": "one periodic stack of amorphous Ti₀.₇Si₀.₃O₁.₂₂N₀.₅₂ and GaN(0001), with two interfaces", "formula": "Ga120Ti30H18N144O59Si13", "method": "Quenched from the melt with the learned potential PET-MAD, and partly relaxed in r²SCAN with the channel's inner planes held. The barriers use this stack's line-up, HSE06 edges for the channel, and dielectric-dependent PBE0 edges for the vibrating glass. The channel is two mirrored halves, whose backs are capped with hydrogen and face each other across a gap.", "check_against_measurements": {"summary": "Barriers for holes were compared with 18 photoemission values from three groups, mostly of simple oxides on GaN. A change of insulator within one group's values was 0.63 eV off, against 1.03 eV for predicting no change, but among the metal oxides alone it was hardly better than predicting no change. Barriers for electrons failed the same check (1.6 eV off, no better than no change), and oxynitrides, the interface's own dipole and the other properties are unchecked.", "properties": {"barrier for holes": {"bar": "missed, with an error in a change of 0.63 eV, where 0.5 was allowed and predicting no change gives 1.03", "least_change_taken_as_resolved": "0.65 eV"}}, "failed": {"barrier for electrons": "an error in a change of 1.63 eV, against a bar of 0.50 and 1.60 for predicting no change"}}, "known_limit": "Against 12 measured cases on GaN and SiC, ten of this method's conduction edges were within about 0.8 eV, as often high as low. MgO's was about 3 eV too low, and that of an oxide of Al and Ti 1.5 eV too high. So a change in the barrier for electrons between insulators was no better than predicting none.", "caveats": ["By our own rule, a cell is partly crystallised if its cations' strongest Bragg peak is over half a perfect crystal's. Glassy ones have 0.15 to 0.4 of it, and some lie between.", "The hybrid's gaps of these glasses can miss those of real films by about 2 eV either way. Silica's is 9.9 eV against a measured 8.9 (Afanas'ev and Stesmans, 2000), and MgO's barriers on GaN are 2.3 eV for holes and 0.1 for electrons, against a measured 1.2 and 2.8 (Supardan and colleagues, 2019)."], "against_photoemission": "This very pair wasn't compared. In the check's TiO₂ on GaN, the insulator's conduction edge over the channel's valence edge is 0.53 eV above one group's measured value, and the barrier for holes is 0.34 eV above one group's measured value. Nitrogen moves the valence edge, and this design may miss by another amount.", "quench_ps": 13.8, "partly_crystallised": false, "strongest_bragg_peak_of_the_cations": 0.234, "barriers_ev": {"electrons": 0.205, "holes": 0.553}, "r2scan_gap_at_one_k_point_ev": 1.918, "largest_force_left_ev_angstrom": 0.11, "structure_from_learned_potential": {"lattice_angstrom": [[9.567, 5.524, 0.0], [-9.567, 5.524, 0.0], [0.0, 0.0, 45.955]], "sites_fractional": [["Ga", 0.0002, 0.4956, 0.6123], ["Ga", 0.1699, 0.8281, 0.6104], ["Ga", 0.0058, 0.9998, 0.6167], ["Ga", 0.1693, 0.3291, 0.6086], ["Ga", 0.3323, 0.6644, 0.608], ["Ga", 0.3334, 0.1613, 0.6086], ["Ga", 0.5038, 0.4991, 0.6078], ["Ga", 0.6724, 0.8319, 0.6093], ["Ga", 0.5045, 0.9996, 0.6092], ["Ga", 0.6637, 0.3289, 0.6104], ["Ga", 0.8366, 0.6633, 0.61], ["Ga", 0.837, 0.1708, 0.6113], ["N", 0.1639, 0.6595, 0.5954], ["N", 0.336, 0.9947, 0.595], ["N", 0.1645, 0.1598, 0.5967], ["N", 0.3353, 0.499, 0.5953], ["N", 0.5034, 0.8302, 0.5971], ["N", 0.4993, 0.3302, 0.5958], ["N", 0.6716, 0.6667, 0.5948], ["N", 0.8396, 0.003, 0.5989], ["N", 0.6706, 0.166, 0.5959], ["N", 0.8337, 0.4944, 0.5972], ["N", 0.0034, 0.8341, 0.5984], ["N", 0.0033, 0.3323, 0.5967], ["Ga", 0.1654, 0.6656, 0.5536], ["Ga", 0.3334, 0.9988, 0.5535], ["Ga", 0.1653, 0.1645, 0.5543], ["Ga", 0.3334, 0.4997, 0.5532], ["Ga", 0.5007, 0.8332, 0.5539], ["Ga", 0.5, 0.3325, 0.5535], ["Ga", 0.6677, 0.6669, 0.5532], ["Ga", 0.8357, 0.0014, 0.5553], ["Ga", 0.6675, 0.1668, 0.5539], ["Ga", 0.8337, 0.4992, 0.5545], ["Ga", 0.0007, 0.8346, 0.5552], ["Ga", 0.0001, 0.3336, 0.5542], ["N", 0.0, 0.5, 0.5401], ["N", 0.1667, 0.8333, 0.5401], ["N", 0.0, 0.0, 0.5401], ["N", 0.1667, 0.3333, 0.5401], ["N", 0.3333, 0.6667, 0.5401], ["N", 0.3333, 0.1667, 0.5401], ["N", 0.5, 0.5, 0.5401], ["N", 0.6667, 0.8333, 0.5401], ["N", 0.5, 0.0, 0.5401], ["N", 0.6667, 0.3333, 0.5401], ["N", 0.8333, 0.6667, 0.5401], ["N", 0.8333, 0.1667, 0.5401], ["Ga", 0.0, 0.5, 0.4975], ["Ga", 0.1667, 0.8333, 0.4975], ["Ga", 0.0, 0.0, 0.4975], ["Ga", 0.1667, 0.3333, 0.4975], ["Ga", 0.3333, 0.6667, 0.4975], ["Ga", 0.3333, 0.1667, 0.4975], ["Ga", 0.5, 0.5, 0.4975], ["Ga", 0.6667, 0.8333, 0.4975], ["Ga", 0.5, 0.0, 0.4975], ["Ga", 0.6667, 0.3333, 0.4975], ["Ga", 0.8333, 0.6667, 0.4975], ["Ga", 0.8333, 0.1667, 0.4975], ["N", 0.1667, 0.6667, 0.4836], ["N", 0.3333, 1.0, 0.4836], ["N", 0.1667, 0.1667, 0.4836], ["N", 0.3333, 0.5, 0.4836], ["N", 0.5, 0.8333, 0.4836], ["N", 0.5, 0.3333, 0.4836], ["N", 0.6667, 0.6667, 0.4836], ["N", 0.8333, 1.0, 0.4836], ["N", 0.6667, 0.1667, 0.4836], ["N", 0.8333, 0.5, 0.4836], ["N", 0.0, 0.8333, 0.4836], ["N", 1.0, 0.3333, 0.4836], ["Ga", 0.1667, 0.6667, 0.441], ["Ga", 0.3333, 1.0, 0.441], ["Ga", 0.1667, 0.1667, 0.441], ["Ga", 0.3333, 0.5, 0.441], ["Ga", 0.5, 0.8333, 0.441], ["Ga", 0.5, 0.3333, 0.441], ["Ga", 0.6667, 0.6667, 0.441], ["Ga", 0.8333, 1.0, 0.441], ["Ga", 0.6667, 0.1667, 0.441], ["Ga", 0.8333, 0.5, 0.441], ["Ga", 0.0, 0.8333, 0.441], ["Ga", 1.0, 0.3333, 0.441], ["N", 0.0, 0.5, 0.4271], ["N", 0.1667, 0.8333, 0.4271], ["N", 0.0, 0.0, 0.4271], ["N", 0.1667, 0.3333, 0.4271], ["N", 0.3333, 0.6667, 0.4271], ["N", 0.3333, 0.1667, 0.4271], ["N", 0.5, 0.5, 0.4271], ["N", 0.6667, 0.8333, 0.4271], ["N", 0.5, 0.0, 0.4271], ["N", 0.6667, 0.3333, 0.4271], ["N", 0.8333, 0.6667, 0.4271], ["N", 0.8333, 0.1667, 0.4271], ["Ga", 0.0, 0.5, 0.3845], ["Ga", 0.1667, 0.8333, 0.3845], ["Ga", 0.0, 0.0, 0.3845], ["Ga", 0.1667, 0.3333, 0.3845], ["Ga", 0.3333, 0.6667, 0.3845], ["Ga", 0.3333, 0.1667, 0.3845], ["Ga", 0.5, 0.5, 0.3845], ["Ga", 0.6667, 0.8333, 0.3845], ["Ga", 0.5, 0.0, 0.3845], ["Ga", 0.6667, 0.3333, 0.3845], ["Ga", 0.8333, 0.6667, 0.3845], ["Ga", 0.8333, 0.1667, 0.3845], ["N", 0.1667, 0.6667, 0.3706], ["N", 0.3333, 1.0, 0.3706], ["N", 0.1667, 0.1667, 0.3706], ["N", 0.3333, 0.5, 0.3706], ["N", 0.5, 0.8333, 0.3706], ["N", 0.5, 0.3333, 0.3706], ["N", 0.6667, 0.6667, 0.3706], ["N", 0.8333, 1.0, 0.3706], ["N", 0.6667, 0.1667, 0.3706], ["N", 0.8333, 0.5, 0.3706], ["N", 0.0, 0.8333, 0.3706], ["N", 1.0, 0.3333, 0.3706], ["H", 0.3333, 1.0, 0.3484], ["H", 0.1667, 0.1667, 0.3484], ["H", 0.3333, 0.5, 0.3484], ["H", 0.5, 0.8333, 0.3484], ["H", 0.6667, 0.6667, 0.3484], ["H", 0.6667, 0.1667, 0.3484], ["H", 0.8333, 0.5, 0.3484], ["H", 0.0, 0.8333, 0.3484], ["H", 1.0, 0.3333, 0.3484], ["Ga", 0.9957, 0.5008, 0.002], ["Ga", 0.1617, 0.8384, 0.9999], ["Ga", 0.995, 0.0016, 0.9995], ["Ga", 0.1622, 0.3338, 0.001], ["Ga", 0.3298, 0.6673, 0.0017], ["Ga", 0.3287, 0.1699, 0.9996], ["Ga", 0.4969, 0.5025, 0.9994], ["Ga", 0.661, 0.8336, 0.0005], ["Ga", 0.4953, 0.0038, 0.0001], ["Ga", 0.6611, 0.335, 0.9991], ["Ga", 0.8271, 0.6659, 0.9997], ["Ga", 0.83, 0.1694, 0.0006], ["N", 0.1639, 0.6714, 0.0135], ["N", 0.329, 0.0031, 0.0141], ["N", 0.1623, 0.1669, 0.0146], ["N", 0.3302, 0.5005, 0.0147], ["N", 0.4946, 0.8371, 0.0141], ["N", 0.4966, 0.3359, 0.0137], ["N", 0.6626, 0.6674, 0.0142], ["N", 0.8276, 0.0007, 0.0135], ["N", 0.6636, 0.1694, 0.0137], ["N", 0.8279, 0.5003, 0.0142], ["N", 0.9922, 0.833, 0.0136], ["N", 0.9965, 0.3339, 0.0152], ["Ga", 0.1666, 0.6678, 0.0565], ["Ga", 0.3329, 0.0006, 0.0564], ["Ga", 0.1664, 0.1665, 0.0565], ["Ga", 0.3334, 0.4996, 0.0568], ["Ga", 0.4996, 0.8343, 0.0566], ["Ga", 0.4997, 0.3337, 0.0561], ["Ga", 0.6662, 0.6664, 0.0564], ["Ga", 0.8329, 0.0001, 0.0562], ["Ga", 0.6665, 0.1673, 0.0563], ["Ga", 0.8321, 0.4999, 0.0565], ["Ga", 0.9986, 0.8332, 0.0562], ["Ga", 0.9998, 0.333, 0.057], ["N", 0.0, 0.5, 0.0704], ["N", 0.1667, 0.8333, 0.0704], ["N", 0.0, 0.0, 0.0704], ["N", 0.1667, 0.3333, 0.0704], ["N", 0.3333, 0.6667, 0.0704], ["N", 0.3333, 0.1667, 0.0704], ["N", 0.5, 0.5, 0.0704], ["N", 0.6667, 0.8333, 0.0704], ["N", 0.5, 0.0, 0.0704], ["N", 0.6667, 0.3333, 0.0704], ["N", 0.8333, 0.6667, 0.0704], ["N", 0.8333, 0.1667, 0.0704], ["Ga", 0.0, 0.5, 0.113], ["Ga", 0.1667, 0.8333, 0.113], ["Ga", 0.0, 0.0, 0.113], ["Ga", 0.1667, 0.3333, 0.113], ["Ga", 0.3333, 0.6667, 0.113], ["Ga", 0.3333, 0.1667, 0.113], ["Ga", 0.5, 0.5, 0.113], ["Ga", 0.6667, 0.8333, 0.113], ["Ga", 0.5, 0.0, 0.113], ["Ga", 0.6667, 0.3333, 0.113], ["Ga", 0.8333, 0.6667, 0.113], ["Ga", 0.8333, 0.1667, 0.113], ["N", 0.1667, 0.6667, 0.127], ["N", 0.3333, 1.0, 0.127], ["N", 0.1667, 0.1667, 0.127], ["N", 0.3333, 0.5, 0.127], ["N", 0.5, 0.8333, 0.127], ["N", 0.5, 0.3333, 0.127], ["N", 0.6667, 0.6667, 0.127], ["N", 0.8333, 1.0, 0.127], ["N", 0.6667, 0.1667, 0.127], ["N", 0.8333, 0.5, 0.127], ["N", 0.0, 0.8333, 0.127], ["N", 1.0, 0.3333, 0.127], ["Ga", 0.1667, 0.6667, 0.1695], ["Ga", 0.3333, 1.0, 0.1695], ["Ga", 0.1667, 0.1667, 0.1695], ["Ga", 0.3333, 0.5, 0.1695], ["Ga", 0.5, 0.8333, 0.1695], ["Ga", 0.5, 0.3333, 0.1695], ["Ga", 0.6667, 0.6667, 0.1695], ["Ga", 0.8333, 1.0, 0.1695], ["Ga", 0.6667, 0.1667, 0.1695], ["Ga", 0.8333, 0.5, 0.1695], ["Ga", 0.0, 0.8333, 0.1695], ["Ga", 1.0, 0.3333, 0.1695], ["N", 0.0, 0.5, 0.1835], ["N", 0.1667, 0.8333, 0.1835], ["N", 0.0, 0.0, 0.1835], ["N", 0.1667, 0.3333, 0.1835], ["N", 0.3333, 0.6667, 0.1835], ["N", 0.3333, 0.1667, 0.1835], ["N", 0.5, 0.5, 0.1835], ["N", 0.6667, 0.8333, 0.1835], ["N", 0.5, 0.0, 0.1835], ["N", 0.6667, 0.3333, 0.1835], ["N", 0.8333, 0.6667, 0.1835], ["N", 0.8333, 0.1667, 0.1835], ["Ga", 0.0, 0.5, 0.2261], ["Ga", 0.1667, 0.8333, 0.2261], ["Ga", 0.0, 0.0, 0.2261], ["Ga", 0.1667, 0.3333, 0.2261], ["Ga", 0.3333, 0.6667, 0.2261], ["Ga", 0.3333, 0.1667, 0.2261], ["Ga", 0.5, 0.5, 0.2261], ["Ga", 0.6667, 0.8333, 0.2261], ["Ga", 0.5, 0.0, 0.2261], ["Ga", 0.6667, 0.3333, 0.2261], ["Ga", 0.8333, 0.6667, 0.2261], ["Ga", 0.8333, 0.1667, 0.2261], ["N", 0.1667, 0.6667, 0.24], ["N", 0.3333, 1.0, 0.24], ["N", 0.1667, 0.1667, 0.24], ["N", 0.3333, 0.5, 0.24], ["N", 0.5, 0.8333, 0.24], ["N", 0.5, 0.3333, 0.24], ["N", 0.6667, 0.6667, 0.24], ["N", 0.8333, 1.0, 0.24], ["N", 0.6667, 0.1667, 0.24], ["N", 0.8333, 0.5, 0.24], ["N", 0.0, 0.8333, 0.24], ["N", 1.0, 0.3333, 0.24], ["H", 0.3333, 1.0, 0.2622], ["H", 0.1667, 0.1667, 0.2622], ["H", 0.3333, 0.5, 0.2622], ["H", 0.5, 0.8333, 0.2622], ["H", 0.6667, 0.6667, 0.2622], ["H", 0.6667, 0.1667, 0.2622], ["H", 0.8333, 0.5, 0.2622], ["H", 0.0, 0.8333, 0.2622], ["H", 1.0, 0.3333, 0.2622], ["Ti", 0.2899, 0.2073, 0.7669], ["N", 0.63, 0.0737, 0.7583], ["Ti", 0.6076, 0.1956, 0.8641], ["N", 0.4488, 0.5233, 0.8645], ["O", 0.3708, 0.9531, 0.8004], ["O", 0.9476, 0.9165, 0.7099], ["Ti", 0.1801, 0.3289, 0.7145], ["Ti", 0.901, 0.7057, 0.8098], ["N", 0.5079, 0.5258, 0.7532], ["O", 0.4907, 0.0372, 0.9603], ["O", 0.8453, 0.1918, 0.9594], ["N", 0.7118, 0.6167, 0.7986], ["O", 0.4792, 0.0721, 0.699], ["N", 0.0061, 0.0323, 0.9584], ["O", 0.6767, 0.3462, 0.7794], ["Ti", 0.2475, 0.9964, 0.8763], ["O", 0.6189, 0.1749, 0.8195], ["O", 0.9396, 0.3126, 0.8065], ["Ti", 0.8302, 0.9188, 0.6824], ["O", 0.7585, 0.8666, 0.8653], ["O", 0.5961, 0.1769, 0.9032], ["Ti", 0.3333, 0.9858, 0.6654], ["O", 0.3137, 0.115, 0.6471], ["O", 0.3061, 0.6367, 0.6499], ["O", 0.413, 0.3128, 0.7962], ["O", 0.1785, 0.6617, 0.9167], ["O", 0.4132, 0.0438, 0.8566], ["Si", 0.9313, 0.351, 0.6744], ["Ti", 0.6641, 0.7602, 0.7906], ["Ti", 0.6772, 0.5056, 0.936], ["O", 0.0604, 0.7418, 0.7882], ["Si", 0.0637, 0.2904, 0.8205], ["O", 0.1309, 0.0391, 0.77], ["O", 0.1661, 0.1726, 0.7024], ["Ti", 0.1501, 0.5081, 0.9395], ["Ti", 0.5516, 0.6564, 0.725], ["O", 0.4822, 0.3745, 0.91], ["N", 0.0203, 0.502, 0.654], ["Ti", 0.5372, 0.1348, 0.7792], ["O", 0.1963, 0.1056, 0.8574], ["N", 0.9959, 0.4923, 0.9609], ["O", 0.759, 0.0179, 0.7013], ["Si", 0.1694, 0.6653, 0.8821], ["Ti", 0.582, 0.4489, 0.7811], ["O", 0.2042, 0.8136, 0.865], ["N", 0.9969, 0.9972, 0.6587], ["O", 0.8565, 0.5205, 0.8232], ["O", 0.5103, 0.8464, 0.8479], ["O", 0.1949, 0.6566, 0.6993], ["N", 0.5127, 0.5262, 0.6486], ["N", 0.2224, 0.3305, 0.7538], ["Si", 0.3803, 0.5841, 0.8904], ["O", 0.6221, 0.8085, 0.9616], ["O", 0.6268, 0.29, 0.6496], ["N", 0.3076, 0.8646, 0.7418], ["O", 0.8982, 0.8695, 0.7951], ["Ti", 0.3635, 0.864, 0.8371], ["N", 0.2879, 0.631, 0.8682], ["Si", 0.5502, 0.4664, 0.8798], ["O", 0.8005, 0.6399, 0.6493], ["Ti", 0.8933, 0.2389, 0.8797], ["Ti", 0.7374, 0.0086, 0.7417], ["O", 0.1687, 0.1971, 0.9139], ["O", 0.7176, 0.0782, 0.8631], ["O", 0.6001, 0.374, 0.8603], ["N", 0.4939, 0.5177, 0.9566], ["O", 0.9777, 0.3505, 0.9143], ["Ti", 0.0725, 0.124, 0.8812], ["O", 0.3547, 0.4817, 0.7022], ["Ti", 0.6445, 0.178, 0.6736], ["O", 0.2745, 0.4656, 0.9131], ["N", 0.1606, 0.3415, 0.9593], ["N", 0.7122, 0.6038, 0.8927], ["N", 0.2001, 0.8063, 0.65], ["O", 0.3133, 0.0442, 0.9121], ["N", 0.2224, 0.43, 0.8114], ["N", 0.3277, 0.1857, 0.9576], ["O", 0.9082, 0.7339, 0.851], ["N", 0.6555, 0.3353, 0.9566], ["O", 0.0439, 0.1437, 0.8086], ["Ti", 0.2372, 0.7857, 0.7807], ["O", 0.7953, 0.6375, 0.9593], ["Si", 0.9898, 0.0288, 0.7828], ["Ti", 0.793, 0.3374, 0.8136], ["O", 0.2681, 0.7051, 0.8146], ["Si", 0.6696, 0.6517, 0.6601], ["Si", 0.0929, 0.0112, 0.6907], ["O", 0.2043, 0.3388, 0.6481], ["Ti", 0.993, 0.1744, 0.9406], ["N", 0.8041, 0.3276, 0.8583], ["Si", 0.1698, 0.6522, 0.6641], ["Ti", 0.1527, 0.0121, 0.94], ["Ti", 0.3426, 0.4921, 0.6628], ["Si", 0.6803, 0.9336, 0.8468], ["O", 0.4518, 0.7445, 0.7166], ["O", 0.6963, 0.8103, 0.6496], ["N", 0.4052, 0.148, 0.7499], ["N", 0.22, 0.9736, 0.6991], ["Ti", 0.8484, 0.7883, 0.882], ["O", 0.6702, 0.8141, 0.7507], ["O", 0.152, 0.8797, 0.9609], ["O", 0.0098, 0.57, 0.8727], ["N", 0.4748, 0.6454, 0.8001], ["O", 0.8376, 0.2136, 0.6515], ["O", 0.2523, 0.6217, 0.7565], ["Ti", 0.3191, 0.5037, 0.7746], ["Si", 0.4928, 0.6728, 0.9478], ["Ti", 0.488, 0.1618, 0.9377], ["O", 0.6822, 0.689, 0.6952], ["O", 0.794, 0.3166, 0.694], ["Ti", 0.3255, 0.3475, 0.9397], ["O", 0.9074, 0.0946, 0.9023], ["N", 0.0386, 0.2563, 0.8577], ["Ti", 0.8429, 0.36, 0.9412], ["O", 0.7089, 0.921, 0.8129], ["O", 0.0345, 0.9266, 0.8972], ["O", 0.0383, 0.3423, 0.6975], ["O", 0.5162, 0.0096, 0.6493], ["O", 0.8049, 0.4583, 0.9116], ["Si", 0.3506, 0.0196, 0.7242], ["Ti", 0.8286, 0.509, 0.8692], ["Ti", 0.3582, 0.5811, 0.8329], ["O", 0.9044, 0.0686, 0.7597], ["O", 0.3369, 0.6464, 0.9604], ["O", 0.4981, 0.6989, 0.9126], ["Si", 0.3019, 0.7227, 0.7266]]}, "structure_after_r2scan": {"lattice_angstrom": [[9.567, 5.524, 0.0], [-9.567, 5.524, 0.0], [0.0, 0.0, 45.955]], "sites_fractional": [["Ga", 0.0012, 0.4961, 0.6125], ["Ga", 0.1705, 0.8281, 0.6106], ["Ga", 0.0063, 0.9996, 0.6166], ["Ga", 0.17, 0.3292, 0.6088], ["Ga", 0.3327, 0.6643, 0.6083], ["Ga", 0.3337, 0.1613, 0.6089], ["Ga", 0.5041, 0.4995, 0.6081], ["Ga", 0.6732, 0.8319, 0.6092], ["Ga", 0.5052, 0.9998, 0.6093], ["Ga", 0.6641, 0.3293, 0.6105], ["Ga", 0.837, 0.663, 0.6099], ["Ga", 0.8378, 0.1715, 0.6114], ["N", 0.1648, 0.6598, 0.5955], ["N", 0.3365, 0.995, 0.5953], ["N", 0.1654, 0.1602, 0.5968], ["N", 0.3359, 0.4993, 0.5954], ["N", 0.5038, 0.8303, 0.5972], ["N", 0.4996, 0.3304, 0.596], ["N", 0.6721, 0.6667, 0.5948], ["N", 0.8401, 0.0036, 0.599], ["N", 0.6713, 0.1666, 0.5961], ["N", 0.8345, 0.4944, 0.5973], ["N", 0.0038, 0.8339, 0.5984], ["N", 0.0041, 0.3328, 0.5969], ["Ga", 0.1655, 0.6656, 0.5538], ["Ga", 0.3334, 0.9988, 0.5536], ["Ga", 0.1654, 0.1646, 0.5544], ["Ga", 0.3334, 0.4998, 0.5534], ["Ga", 0.5006, 0.8332, 0.554], ["Ga", 0.5, 0.3326, 0.5537], ["Ga", 0.6677, 0.6668, 0.5532], ["Ga", 0.8359, 0.0016, 0.5553], ["Ga", 0.6676, 0.167, 0.554], ["Ga", 0.8338, 0.4992, 0.5545], ["Ga", 0.0008, 0.8346, 0.5553], ["Ga", 0.0003, 0.3338, 0.5544], ["N", 0.0, 0.5, 0.5401], ["N", 0.1667, 0.8333, 0.5401], ["N", 0.0, 0.0, 0.5401], ["N", 0.1667, 0.3333, 0.5401], ["N", 0.3333, 0.6667, 0.5401], ["N", 0.3333, 0.1667, 0.5401], ["N", 0.5, 0.5, 0.5401], ["N", 0.6667, 0.8333, 0.5401], ["N", 0.5, 0.0, 0.5401], ["N", 0.6667, 0.3333, 0.5401], ["N", 0.8333, 0.6667, 0.5401], ["N", 0.8333, 0.1667, 0.5401], ["Ga", 0.0, 0.5, 0.4975], ["Ga", 0.1667, 0.8333, 0.4975], ["Ga", 0.0, 0.0, 0.4975], ["Ga", 0.1667, 0.3333, 0.4975], ["Ga", 0.3333, 0.6667, 0.4975], ["Ga", 0.3333, 0.1667, 0.4975], ["Ga", 0.5, 0.5, 0.4975], ["Ga", 0.6667, 0.8333, 0.4975], ["Ga", 0.5, 0.0, 0.4975], ["Ga", 0.6667, 0.3333, 0.4975], ["Ga", 0.8333, 0.6667, 0.4975], ["Ga", 0.8333, 0.1667, 0.4975], ["N", 0.1667, 0.6667, 0.4836], ["N", 0.3333, 1.0, 0.4836], ["N", 0.1667, 0.1667, 0.4836], ["N", 0.3333, 0.5, 0.4836], ["N", 0.5, 0.8333, 0.4836], ["N", 0.5, 0.3333, 0.4836], ["N", 0.6667, 0.6667, 0.4836], ["N", 0.8333, 1.0, 0.4836], ["N", 0.6667, 0.1667, 0.4836], ["N", 0.8333, 0.5, 0.4836], ["N", 0.0, 0.8333, 0.4836], ["N", 1.0, 0.3333, 0.4836], ["Ga", 0.1667, 0.6667, 0.441], ["Ga", 0.3333, 1.0, 0.441], ["Ga", 0.1667, 0.1667, 0.441], ["Ga", 0.3333, 0.5, 0.441], ["Ga", 0.5, 0.8333, 0.441], ["Ga", 0.5, 0.3333, 0.441], ["Ga", 0.6667, 0.6667, 0.441], ["Ga", 0.8333, 1.0, 0.441], ["Ga", 0.6667, 0.1667, 0.441], ["Ga", 0.8333, 0.5, 0.441], ["Ga", 0.0, 0.8333, 0.441], ["Ga", 1.0, 0.3333, 0.441], ["N", 0.0, 0.5, 0.4271], ["N", 0.1667, 0.8333, 0.4271], ["N", 0.0, 0.0, 0.4271], ["N", 0.1667, 0.3333, 0.4271], ["N", 0.3333, 0.6667, 0.4271], ["N", 0.3333, 0.1667, 0.4271], ["N", 0.5, 0.5, 0.4271], ["N", 0.6667, 0.8333, 0.4271], ["N", 0.5, 0.0, 0.4271], ["N", 0.6667, 0.3333, 0.4271], ["N", 0.8333, 0.6667, 0.4271], ["N", 0.8333, 0.1667, 0.4271], ["Ga", 0.0, 0.5, 0.3845], ["Ga", 0.1667, 0.8333, 0.3845], ["Ga", 0.0, 0.0, 0.3845], ["Ga", 0.1667, 0.3333, 0.3845], ["Ga", 0.3333, 0.6667, 0.3845], ["Ga", 0.3333, 0.1667, 0.3845], ["Ga", 0.5, 0.5, 0.3845], ["Ga", 0.6667, 0.8333, 0.3845], ["Ga", 0.5, 0.0, 0.3845], ["Ga", 0.6667, 0.3333, 0.3845], ["Ga", 0.8333, 0.6667, 0.3845], ["Ga", 0.8333, 0.1667, 0.3845], ["N", 0.1667, 0.6667, 0.3706], ["N", 0.3333, 1.0, 0.3706], ["N", 0.1667, 0.1667, 0.3706], ["N", 0.3333, 0.5, 0.3706], ["N", 0.5, 0.8333, 0.3706], ["N", 0.5, 0.3333, 0.3706], ["N", 0.6667, 0.6667, 0.3706], ["N", 0.8333, 1.0, 0.3706], ["N", 0.6667, 0.1667, 0.3706], ["N", 0.8333, 0.5, 0.3706], ["N", 0.0, 0.8333, 0.3706], ["N", 1.0, 0.3333, 0.3706], ["H", 0.3333, 1.0, 0.3484], ["H", 0.1667, 0.1667, 0.3484], ["H", 0.3333, 0.5, 0.3484], ["H", 0.5, 0.8333, 0.3484], ["H", 0.6667, 0.6667, 0.3484], ["H", 0.6667, 0.1667, 0.3484], ["H", 0.8333, 0.5, 0.3484], ["H", 0.0, 0.8333, 0.3484], ["H", 1.0, 0.3333, 0.3484], ["Ga", 0.9984, 0.5012, 0.0019], ["Ga", 0.1644, 0.8395, 0.9997], ["Ga", 0.9988, 0.0029, 0.9993], ["Ga", 0.1653, 0.3348, 0.0011], ["Ga", 0.3323, 0.6681, 0.0018], ["Ga", 0.332, 0.1711, 0.9994], ["Ga", 0.4991, 0.5036, 0.9996], ["Ga", 0.663, 0.834, 0.0006], ["Ga", 0.4979, 0.0044, 0.0001], ["Ga", 0.6642, 0.3358, 0.999], ["Ga", 0.8287, 0.6661, 0.9993], ["Ga", 0.833, 0.1695, 0.0006], ["N", 0.1664, 0.6725, 0.0134], ["N", 0.3317, 0.004, 0.014], ["N", 0.1654, 0.1677, 0.0147], ["N", 0.3324, 0.502, 0.0151], ["N", 0.4969, 0.8379, 0.0142], ["N", 0.4996, 0.3372, 0.0138], ["N", 0.6654, 0.6686, 0.0143], ["N", 0.8304, 0.001, 0.0133], ["N", 0.6665, 0.1698, 0.0136], ["N", 0.8309, 0.5014, 0.0141], ["N", 0.9946, 0.8334, 0.0133], ["N", 0.9988, 0.3342, 0.0153], ["Ga", 0.1669, 0.668, 0.0564], ["Ga", 0.3332, 0.0009, 0.0563], ["Ga", 0.1669, 0.1668, 0.0565], ["Ga", 0.3335, 0.4997, 0.0569], ["Ga", 0.4998, 0.8344, 0.0566], ["Ga", 0.4999, 0.3339, 0.0561], ["Ga", 0.6665, 0.6665, 0.0564], ["Ga", 0.8333, 0.0002, 0.0562], ["Ga", 0.6668, 0.1674, 0.0562], ["Ga", 0.8323, 0.5001, 0.0564], ["Ga", 0.9988, 0.8332, 0.056], ["Ga", 0.0001, 0.3331, 0.0571], ["N", 0.0, 0.5, 0.0704], ["N", 0.1667, 0.8333, 0.0704], ["N", 0.0, 0.0, 0.0704], ["N", 0.1667, 0.3333, 0.0704], ["N", 0.3333, 0.6667, 0.0704], ["N", 0.3333, 0.1667, 0.0704], ["N", 0.5, 0.5, 0.0704], ["N", 0.6667, 0.8333, 0.0704], ["N", 0.5, 0.0, 0.0704], ["N", 0.6667, 0.3333, 0.0704], ["N", 0.8333, 0.6667, 0.0704], ["N", 0.8333, 0.1667, 0.0704], ["Ga", 0.0, 0.5, 0.113], ["Ga", 0.1667, 0.8333, 0.113], ["Ga", 0.0, 0.0, 0.113], ["Ga", 0.1667, 0.3333, 0.113], ["Ga", 0.3333, 0.6667, 0.113], ["Ga", 0.3333, 0.1667, 0.113], ["Ga", 0.5, 0.5, 0.113], ["Ga", 0.6667, 0.8333, 0.113], ["Ga", 0.5, 0.0, 0.113], ["Ga", 0.6667, 0.3333, 0.113], ["Ga", 0.8333, 0.6667, 0.113], ["Ga", 0.8333, 0.1667, 0.113], ["N", 0.1667, 0.6667, 0.127], ["N", 0.3333, 1.0, 0.127], ["N", 0.1667, 0.1667, 0.127], ["N", 0.3333, 0.5, 0.127], ["N", 0.5, 0.8333, 0.127], ["N", 0.5, 0.3333, 0.127], ["N", 0.6667, 0.6667, 0.127], ["N", 0.8333, 1.0, 0.127], ["N", 0.6667, 0.1667, 0.127], ["N", 0.8333, 0.5, 0.127], ["N", 0.0, 0.8333, 0.127], ["N", 1.0, 0.3333, 0.127], ["Ga", 0.1667, 0.6667, 0.1695], ["Ga", 0.3333, 1.0, 0.1695], ["Ga", 0.1667, 0.1667, 0.1695], ["Ga", 0.3333, 0.5, 0.1695], ["Ga", 0.5, 0.8333, 0.1695], ["Ga", 0.5, 0.3333, 0.1695], ["Ga", 0.6667, 0.6667, 0.1695], ["Ga", 0.8333, 1.0, 0.1695], ["Ga", 0.6667, 0.1667, 0.1695], ["Ga", 0.8333, 0.5, 0.1695], ["Ga", 0.0, 0.8333, 0.1695], ["Ga", 1.0, 0.3333, 0.1695], ["N", 0.0, 0.5, 0.1835], ["N", 0.1667, 0.8333, 0.1835], ["N", 0.0, 0.0, 0.1835], ["N", 0.1667, 0.3333, 0.1835], ["N", 0.3333, 0.6667, 0.1835], ["N", 0.3333, 0.1667, 0.1835], ["N", 0.5, 0.5, 0.1835], ["N", 0.6667, 0.8333, 0.1835], ["N", 0.5, 0.0, 0.1835], ["N", 0.6667, 0.3333, 0.1835], ["N", 0.8333, 0.6667, 0.1835], ["N", 0.8333, 0.1667, 0.1835], ["Ga", 0.0, 0.5, 0.2261], ["Ga", 0.1667, 0.8333, 0.2261], ["Ga", 0.0, 0.0, 0.2261], ["Ga", 0.1667, 0.3333, 0.2261], ["Ga", 0.3333, 0.6667, 0.2261], ["Ga", 0.3333, 0.1667, 0.2261], ["Ga", 0.5, 0.5, 0.2261], ["Ga", 0.6667, 0.8333, 0.2261], ["Ga", 0.5, 0.0, 0.2261], ["Ga", 0.6667, 0.3333, 0.2261], ["Ga", 0.8333, 0.6667, 0.2261], ["Ga", 0.8333, 0.1667, 0.2261], ["N", 0.1667, 0.6667, 0.24], ["N", 0.3333, 1.0, 0.24], ["N", 0.1667, 0.1667, 0.24], ["N", 0.3333, 0.5, 0.24], ["N", 0.5, 0.8333, 0.24], ["N", 0.5, 0.3333, 0.24], ["N", 0.6667, 0.6667, 0.24], ["N", 0.8333, 1.0, 0.24], ["N", 0.6667, 0.1667, 0.24], ["N", 0.8333, 0.5, 0.24], ["N", 0.0, 0.8333, 0.24], ["N", 1.0, 0.3333, 0.24], ["H", 0.3333, 1.0, 0.2622], ["H", 0.1667, 0.1667, 0.2622], ["H", 0.3333, 0.5, 0.2622], ["H", 0.5, 0.8333, 0.2622], ["H", 0.6667, 0.6667, 0.2622], ["H", 0.6667, 0.1667, 0.2622], ["H", 0.8333, 0.5, 0.2622], ["H", 0.0, 0.8333, 0.2622], ["H", 1.0, 0.3333, 0.2622], ["Ti", 0.3009, 0.2113, 0.7683], ["N", 0.6427, 0.0783, 0.7587], ["Ti", 0.616, 0.1979, 0.8641], ["N", 0.4568, 0.5247, 0.8646], ["O", 0.3803, 0.956, 0.8], ["O", 0.9501, 0.9155, 0.7097], ["Ti", 0.1799, 0.3262, 0.7154], ["Ti", 0.9088, 0.7117, 0.8089], ["N", 0.5181, 0.5314, 0.7526], ["O", 0.4955, 0.0365, 0.9603], ["O", 0.8526, 0.1897, 0.9596], ["N", 0.714, 0.6175, 0.7993], ["O", 0.4839, 0.0744, 0.6991], ["N", 0.0153, 0.0351, 0.9584], ["O", 0.6913, 0.352, 0.7793], ["Ti", 0.2582, 0.9997, 0.8759], ["O", 0.6304, 0.1803, 0.8194], ["O", 0.9484, 0.3181, 0.8068], ["Ti", 0.8338, 0.9175, 0.6821], ["O", 0.7603, 0.8656, 0.8672], ["O", 0.6032, 0.1767, 0.9034], ["Ti", 0.3367, 0.9882, 0.6653], ["O", 0.3166, 0.1177, 0.6475], ["O", 0.3065, 0.6372, 0.65], ["O", 0.428, 0.3199, 0.7967], ["O", 0.1878, 0.6634, 0.9168], ["O", 0.4238, 0.0488, 0.8562], ["Si", 0.9331, 0.3515, 0.6747], ["Ti", 0.666, 0.7584, 0.79], ["Ti", 0.6893, 0.5032, 0.9347], ["O", 0.0679, 0.7426, 0.7883], ["Si", 0.0692, 0.2898, 0.8206], ["O", 0.1421, 0.0437, 0.7719], ["O", 0.166, 0.1711, 0.7029], ["Ti", 0.1564, 0.509, 0.9392], ["Ti", 0.5606, 0.6638, 0.7251], ["O", 0.4984, 0.3862, 0.9106], ["N", 0.0216, 0.5025, 0.6544], ["Ti", 0.5499, 0.1407, 0.7788], ["O", 0.208, 0.1111, 0.8573], ["N", 0.001, 0.4902, 0.9609], ["O", 0.7633, 0.0184, 0.7007], ["Si", 0.1769, 0.6669, 0.8821], ["Ti", 0.5935, 0.453, 0.7801], ["O", 0.2221, 0.818, 0.8653], ["N", 0.0012, 0.9955, 0.6587], ["O", 0.8578, 0.5258, 0.8252], ["O", 0.515, 0.8455, 0.8495], ["O", 0.196, 0.6576, 0.6995], ["N", 0.5133, 0.5282, 0.6489], ["N", 0.2317, 0.3317, 0.7544], ["Si", 0.3844, 0.5807, 0.8904], ["O", 0.6237, 0.8084, 0.9618], ["O", 0.6296, 0.2941, 0.6499], ["N", 0.3155, 0.867, 0.7418], ["O", 0.8999, 0.8673, 0.7921], ["Ti", 0.3754, 0.87, 0.8363], ["N", 0.2856, 0.6192, 0.8683], ["Si", 0.5604, 0.4695, 0.8792], ["O", 0.8024, 0.6402, 0.6492], ["Ti", 0.9007, 0.2371, 0.8796], ["Ti", 0.749, 0.0147, 0.7411], ["O", 0.1787, 0.1997, 0.9142], ["O", 0.7272, 0.0803, 0.8624], ["O", 0.6037, 0.3695, 0.8606], ["N", 0.4928, 0.5175, 0.9576], ["O", 0.9854, 0.351, 0.9145], ["Ti", 0.0852, 0.1293, 0.8812], ["O", 0.3508, 0.4767, 0.7026], ["Ti", 0.6471, 0.1803, 0.6735], ["O", 0.2794, 0.4631, 0.9135], ["N", 0.167, 0.3419, 0.9596], ["N", 0.7285, 0.6044, 0.89], ["N", 0.202, 0.808, 0.6503], ["O", 0.3221, 0.0484, 0.9117], ["N", 0.229, 0.4281, 0.8113], ["N", 0.3354, 0.1873, 0.9575], ["O", 0.9305, 0.7649, 0.848], ["N", 0.6616, 0.334, 0.9567], ["O", 0.0396, 0.1384, 0.8093], ["Ti", 0.2453, 0.7878, 0.7806], ["O", 0.7983, 0.6352, 0.9592], ["Si", 0.9959, 0.0301, 0.7824], ["Ti", 0.802, 0.3432, 0.8138], ["O", 0.2772, 0.7083, 0.8146], ["Si", 0.6717, 0.6519, 0.6602], ["Si", 0.0968, 0.0108, 0.6907], ["O", 0.2045, 0.3406, 0.6483], ["Ti", 0.0004, 0.1756, 0.9404], ["N", 0.8144, 0.3306, 0.859], ["Si", 0.171, 0.6533, 0.6644], ["Ti", 0.1615, 0.0141, 0.9396], ["Ti", 0.3424, 0.4924, 0.6634], ["Si", 0.6853, 0.9317, 0.8474], ["O", 0.4537, 0.7432, 0.7157], ["O", 0.6992, 0.8108, 0.6495], ["N", 0.4147, 0.152, 0.7502], ["N", 0.2254, 0.9765, 0.6995], ["Ti", 0.862, 0.7941, 0.8806], ["O", 0.6747, 0.8208, 0.7504], ["O", 0.159, 0.8815, 0.9607], ["O", 0.0148, 0.588, 0.8739], ["N", 0.4767, 0.6474, 0.7998], ["O", 0.8396, 0.2146, 0.6517], ["O", 0.2566, 0.6233, 0.7564], ["Ti", 0.3241, 0.5054, 0.7744], ["Si", 0.4949, 0.6725, 0.948], ["Ti", 0.4961, 0.1617, 0.9375], ["O", 0.6887, 0.6919, 0.6951], ["O", 0.7957, 0.316, 0.6944], ["Ti", 0.3322, 0.35, 0.9403], ["O", 0.9181, 0.0968, 0.9022], ["N", 0.0492, 0.2602, 0.8579], ["Ti", 0.849, 0.3574, 0.9412], ["O", 0.7134, 0.9159, 0.8137], ["O", 0.0454, 0.9311, 0.8971], ["O", 0.0397, 0.3433, 0.6981], ["O", 0.5179, 0.0119, 0.6493], ["O", 0.8115, 0.4561, 0.9125], ["Si", 0.3568, 0.0224, 0.7244], ["Ti", 0.8327, 0.508, 0.8687], ["Ti", 0.3628, 0.5795, 0.833], ["O", 0.9177, 0.0754, 0.7586], ["O", 0.3392, 0.6473, 0.9607], ["O", 0.5002, 0.6966, 0.9128], ["Si", 0.3056, 0.7236, 0.7264]]}, "definitions": "The barrier for holes is the channel's valence edge less the insulator's, and that for electrons is the insulator's conduction edge less the channel's. By our own rule, the glass's valence edge passes over one filled level for every 20 anions, which in oxides usually puts it 0.2 to 0.7 eV under the highest, and with nitrogen can put it further. Its conduction edge passes over up to as many empty levels that are spread over fewer than ten atoms.", "run_times": ["r²SCAN and HSE06 on the channel's crystal (4 atoms): 11 s on 16 vCPUs (Intel Xeon).", "melt, quench and vibrations of the glass with PET-MAD, 6 runs (110 atoms): 1,357 to 1,511 s each on 4 vCPUs (Intel Xeon).", "r²SCAN relaxation of the glass in the DFT code, 6 runs (110 atoms): 198 to 431 s each on 16 vCPUs (AMD EPYC, Intel Xeon).", "levels of the glass in the DFT code, once with HSE06 and twice with dielectric-dependent PBE0, 6 runs (110 atoms): 346 to 658 s each on 16 vCPUs (AMD EPYC, Intel Xeon).", "melt and quench of the insulator on the channel with PET-MAD, 10 runs (294 atoms): 707 to 3,909 s each on 16 vCPUs (AMD EPYC, Intel Xeon).", "r²SCAN relaxation of the stack in the DFT code, 10 runs (384 atoms): 303 to 1,377 s each on 16 vCPUs (AMD EPYC, Intel Xeon)."]}